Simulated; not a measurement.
{"formula": "Na3TlAs2", "space_group": "Ibam", "property": "relaxed structure and formation energy", "method": {"name": "r²SCAN+rVV10", "program": "dft"}, "notes": ["A learned potential took the relaxation's first steps, and DFT finished it. No distortion of lower symmetry was looked for, except any that an order of spins or orbitals brings, so the crystal may be unstable against one.", "The values with spin–orbit coupling rest on a further run, with no atom moved. All the others leave it out.", "The hull is built from a list of measured and predicted phases of these elements, in the same method. Most of those were relaxed by a learned potential and then loosely by DFT, which in a few left the potential's cell as it was.", "Without spin–orbit coupling, which lowers free atoms of Tl, Pb, Bi and Po, the cohesive energy is too high.", "A label such as Na1 counts that element's sites, in the structure's order.", "The formation energy is relative to bcc Na, hcp Tl and grey As.", "The gap in r²SCAN+rVV10 is typically 20 to 30% too narrow, by our tests."], "structure": {"cell": {"a": 6.755, "b": 13.457, "c": 7.458}, "sites": [["Na", "4a", 0, 0, 0.25], ["Na", "8g", 0, 0.2593, 0.25], ["Tl", "4d", 0.5, 0, 0], ["As", "8j", 0.2383, 0.132, 0]], "relaxed_in": "r²SCAN+rVV10", "before_relaxation": {"source": "a calculated one from the Alexandria database", "space_group": "Ibam", "cell": {"a": 6.822, "b": 13.613, "c": 7.671}, "sites": [["Na", "4a", 0, 0, 0.25], ["Na", "8g", 0, 0.2617, 0.25], ["Tl", "4d", 0.5, 0, 0], ["As", "8j", 0.2365, 0.1327, 0]]}}, "values": {"formation_energy_eV_per_atom": -0.382, "energy_above_hull_meV_per_atom": 55, "cohesive_energy_eV_per_atom": 2.36, "band_gap_eV": 1.27, "gap_is_direct": false, "least_direct_gap_eV": 1.31, "density_g_per_cm3": 4.15, "volume_Å3_per_atom": 28.25, "magnetic_order": "none", "formation_energy_with_spin_orbit_eV_per_atom": -0.387, "band_gap_with_spin_orbit_eV": 1.25, "least_direct_gap_with_spin_orbit_eV": 1.3, "dimensions_of_bonding": 3, "is_polar": false, "nearest_neighbours_Å": {"Tl–As": 2.51, "Na–As": 2.96}, "neighbours": {"Na1": "4 As at 3.04 Å [NaAs₄ tetrahedron, angles 104 to 116°]", "Na2": "4 As (2 at 2.96 and 2 at 3.00 Å) [NaAs₄ tetrahedron, angles 102 to 121°]", "Tl": "2 As at 2.51 Å (180° apart)", "As": "1 Tl at 2.51 Å and 6 Na (2 at 2.96, 2 at 3.00 and 2 at 3.04 Å)"}, "shortest_distances_of_other_pairs_Å": {"Na–Na": 3.39, "Tl–Tl": 3.73, "Na–Tl": 3.74}, "lowest_mixture_of_other_formulas": [{"formula": "Na2TlAs", "space_group": "P2_1/m", "share_of_atoms": 0.667, "formation_energy_eV_per_atom": -0.401, "structure_is_from": "Alexandria"}, {"formula": "NaAs", "space_group": "P2_1/c", "share_of_atoms": 0.333, "formation_energy_eV_per_atom": -0.509, "structure_is_from": "the Materials Project"}], "energy_above_that_mixture_meV_per_atom": 55}, "notes_on_the_results": {"notes": ["Through its 4 As, Na1 shares edges with 4 Na, and corners with 12 Na (Na–As–Na 103 to 173°). Through its 4 As, Na2 shares edges with 5 Na, and corners with 10 Na (Na–As–Na 103 to 173°). That count leaves out Tl.", "Another structure of this formula, one built by analogy with a form of Na₃AlAs₂, in space group Ibam too but with its atoms arranged differently, lies 7 meV per atom below the crystal. That structure has a formation energy of −0.389 eV per atom and 25.6 Å³ per atom, and is listed with 12 atoms in its primitive cell. On its own mesh of k-points, that structure's gap is 0.2 eV in r²SCAN+rVV10 (a full calculation, which looks between those k-points, may find it up to 1 eV narrower, or closed).", "No moments survive from a start with parallel spins.", "The band gap is indirect, from a point near k = (0.51, 0, 0.39) to Γ. The least direct gap lies at Γ. Here k is in the reciprocal axes of the conventional cell."], "on_the_method": {"known_error": "On compounds with a large volume per atom in our tests, it missed measured formation enthalpies by 0.06 eV per atom and volumes by 1.7% on average. Its competing phases and elements may have used any of our builds. Put on one zero, their energies agreed within 0.13 meV per atom in nine of ten, but about one magnetic run in fifty ended in another state."}}, "run_times": {"relaxation_and_ground_state": ["The learned potential PET-MAD, first guess at the structure, which DFT may not use (12 atoms): 9 s on 4 vCPUs (AMD EPYC).", "r²SCAN+rVV10 single point, 3 runs (12 atoms): from 9 s (16 k-points) to 23 s (32 k-points, spin-polarised) on 4 vCPUs (Intel Xeon), summing to 54 s.", "r²SCAN+rVV10 relaxation (12 atoms, 32 k-points, 5 steps): 24 s on 4 vCPUs (Intel Xeon).", "r²SCAN+rVV10 single point with band energies (12 atoms, 32 k-points, bands at 61 k-points): 12 s on 16 vCPUs (Intel Xeon).", "r²SCAN+rVV10 single point with band energies, 2 runs (12 atoms, 32 k-points): 15 s (bands at 28 k-points) and 18 s (bands at 30 k-points) on 4 vCPUs (Intel Xeon).", "r²SCAN+rVV10+SOC single point with band energies (12 atoms, 16 k-points, bands at 9 k-points): 7 s on 16 vCPUs (Intel Xeon).", "Together these used 13 vCPU-minutes."]}}